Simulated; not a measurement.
{"formula": "C8H8O2", "space_group": "P2_1/c", "property": "point defect", "of": {"defect": "C vacancy", "site_is_one_of": [["C", "4e", 0.1128, 0.1724, 0.3382], ["C", "4e", 0.1567, 0.0202, 0.3786], ["C", "4e", 0.1624, 0.1965, 0.9147], ["C", "4e", 0.2496, 0.5066, 0.996], ["C", "4e", 0.2574, 0.2208, 0.0315], ["C", "4e", 0.2855, 0.6715, 0.0369], ["C", "4e", 0.2988, 0.1256, 0.5715], ["C", "4e", 0.3763, 0.7026, 0.1647]]}, "method": {"name": "HSE06 supercell at one k-point, with the atoms held where r²SCAN+rVV10 left them after a search in PBEsol, and corrected for its size", "program": "VASP 6.6.1, with our DFT code for the band gap and the permittivities, and pydefect 0.10.1 for the correction"}, "notes": ["Only the nearest neighbours are listed, so longer bonds may be left out.", "The remaining notes are on the crystal's structure and ground state.", "In a crystal of molecules, the gap in r²SCAN+rVV10 was typically 35 to 45% narrower than by G₀W₀ in our tests."], "caution": "Some of these results are doubtful; see the notes after them.", "structure": {"cell": {"a": 7.35, "b": 8.375, "c": 10.634, "beta": 93.59}, "sites": [["C", "4e", 0.1128, 0.1724, 0.3382], ["C", "4e", 0.1567, 0.0202, 0.3786], ["C", "4e", 0.1624, 0.1965, 0.9147], ["C", "4e", 0.2496, 0.5066, 0.996], ["C", "4e", 0.2574, 0.2208, 0.0315], ["C", "4e", 0.2855, 0.6715, 0.0369], ["C", "4e", 0.2988, 0.1256, 0.5715], ["C", "4e", 0.3763, 0.7026, 0.1647], ["H", "4e", 0.0399, 0.1925, 0.2479], ["H", "4e", 0.1162, 0.581, 0.8201], ["H", "4e", 0.1652, 0.5343, 0.4275], ["H", "4e", 0.2953, 0.1187, 0.0902], ["H", "4e", 0.2977, 0.6513, 0.2387], ["H", "4e", 0.3692, 0.1085, 0.6631], ["H", "4e", 0.3891, 0.6691, 0.6791], ["H", "4e", 0.5117, 0.6478, 0.1725], ["O", "4e", 0.1147, 0.0512, 0.872], ["O", "4e", 0.24, 0.7164, 0.4665]], "relaxed_in": "r²SCAN+rVV10", "starting_structure": "a measured one from the Crystallography Open Database"}, "values": {"host_band_gap_eV": 3.69, "stable_charges": [1, 0], "transition_levels": [{"charges": "+1/0", "above_valence_band_eV": 0.07, "below_conduction_band_eV": 3.62}]}, "ground_state": {"method": "r²SCAN+rVV10", "program": "our DFT code", "energy_above_hull_meV_per_atom": 169, "magnetic_order": "none"}, "notes_on_the_results": {"notes": ["Charges from +2 to −2 were calculated, in a supercell of 144 atoms whose images lie 11.1 Å apart. There, at one mean-value k-point, away from Γ, VASP relaxed ten defect structures with PBEsol, and then, with r²SCAN+rVV10, the best at each charge that the defect held. A relaxation stops, often at its first step in the second functional, once it is predicted to gain under 4 meV more in the first or 8 meV in the second, and that gain is counted. One that runs out of steps may have up to 50 meV left. The size correction (after Kumagai and Oba) uses a static permittivity of 2.7 to 4.7 by axis. Of the eight sites that C has, only three were calculated.", "VASP then ran HSE06 on two of the defect's structures and on the perfect cell, with the atoms held. Those are the states that were stable in r²SCAN or might become so, and the hybrid hasn't tested any other charge. The valence-band top is the perfect cell's highest level, moved by r²SCAN's step from its k-point to the true top, and the gap of 3.7 eV is HSE06's by our DFT code.", "As the Fermi level rises through the gap, the defect's charge goes from +1 to 0. (+1/0) lies 0.07 eV above the valence-band top and 3.62 eV below the conduction-band bottom. No negative state was found to be stable in the gap.", "Counting from the valence-band top, the study from r²SCAN+rVV10's energies, in the same gap, has (+1/0) at 0.19 eV.", "At a charge of 0, one H atom nearby moves 1.9 Å, into the empty site, and then has 1 C at 1.10 Å, while one other H atom moves 1.6 Å towards the site, and 3 atoms have between them formed 1 C–H bond of 1.10 Å and 1 C–C bond of 1.51 Å. At a charge of +1, with one unpaired electron and 68% of the atoms' spin on two C and two O, one H atom nearby moves 1.9 Å, into the empty site, and then has 1 C at 1.10 Å, while one other H atom moves 1.6 Å towards the site, and 3 atoms have between them formed 1 C–H bond of 1.10 Å and 1 C–C bond of 1.50 Å.", "It didn't settle on every site, so a lower one may have been missed.", "The level (+1/0) lies so near the valence-band top that the charge +1 may not be stable. In the study in r²SCAN, the last hole at a charge of +1 is bound hardly more deeply, if at all, than one that traps itself in the perfect crystal, which gains perhaps 0.26 eV with its self-interaction avoided. So it may belong or pass to the host, and that charge may not be stable. HSE06 often makes so wide a gap too narrow, by a few tenths of an eV or, in the widest, by over 2 eV, so levels may lie further from one edge or both than is given, and one just inside the true gap may be missed.", "The remaining notes are on the crystal's structure and ground state.", "Its volume ends 5% smaller than in the measured structure from which it began. The calculation leaves out thermal and zero-point expansion."], "on_the_method": {"known_error": "This sort of defect wasn't checked systematically, but donors' levels deeper than 0.1 eV were 0.3 eV from measured ones on average, and anion vacancies' 0.5 eV."}}, "run_times": {"this_property": ["Our DFT code, r²SCAN single point, 2 runs (72 atoms): 7 s (18 k-points) and 13 s (60 k-points) on 16 vCPUs (AMD EPYC).", "Our DFT code, r²SCAN single point with band energies, 3 runs (72 atoms): from 7 s (36 k-points, bands at 4 k-points) to 21 s (18 k-points, bands at 68 k-points) on 16 vCPUs (AMD EPYC), summing to 36 s.", "Our DFT code, HSE06 single point (72 atoms, 18 k-points): 1.9 min on 32 vCPUs (AMD EPYC).", "Our DFT code, r²SCAN DFPT Γ-point phonons, permittivity and Born charges with their ground state (72 atoms, 24 k-points, further k-points of its own for the field's response): 3.5 min on 16 vCPUs (AMD EPYC).", "pydefect, finite-size charge corrections, 9 runs: 2 to 3 s each on 4 vCPUs (AMD EPYC), summing to 23 s.", "Its runs, timed or not, include those on the perfect crystal, and the semilocal search for the defect's structures."]}}